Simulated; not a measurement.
{"formula": "LaPTe", "space_group": "Pnma", "property": "plasma frequency and Fermi velocity", "method": {"name": "r²SCAN+rVV10", "program": "The DFT code and BoltzTraP2 26.3.1", "known_error": "In our tests on 28 metals, its plasma frequencies missed the measured ones by 13% in the median and were mostly too high, most of all in the magnets Fe and FeSn, at 1.7 and 2.6 times the measured."}, "notes": ["BoltzTraP2 interpolated the bands from 5244 irreducible k-points. The sums over the Fermi surface are at 300 K, without spin–orbit coupling. The plasma frequency is Drude's, unscreened. All electrons are taken to have one mean free path λ, which isn't calculated. Correlations that make electrons heavier are left out."], "caution": "Some of these results are doubtful; see the notes after them.", "structure": {"cell": {"a": 7.885, "b": 4.063, "c": 10.223}, "sites": [["La", "4c", 0.2277, 0.25, 0.1548], ["P", "4c", 0.0762, 0.25, 0.4643], ["Te", "4c", 0.0905, 0.25, 0.8506]], "relaxed_in": "r²SCAN+rVV10", "starting_structure": "a calculated one from the Alexandria database"}, "values": {"plasma_frequency_eV": 0.48, "rms_fermi_velocity_1e5_m_per_s": 2.51, "resistivity_times_mean_free_path_1e-16_ohm_m2": 563, "lowest_plasma_frequency_eV": 0.34, "highest_plasma_frequency_eV": 0.56, "resistivity_times_mean_free_path_along_best_axis_1e-16_ohm_m2": 401, "resistivity_times_mean_free_path_along_worst_axis_1e-16_ohm_m2": null}, "ground_state": {"method": "r²SCAN+rVV10", "program": "dft", "energy_above_hull_meV_per_atom": 55, "magnetic_order": "none"}, "notes_on_the_results": {"notes": ["The plasma frequency is 0.56 eV along a, 0.52 along b and 0.34 along c, with a root mean square of 0.48. On their own k-mesh, these sums have 0.039 states per eV and atom at the Fermi level.", "The resistivity times λ is 401 × 10⁻¹⁶ Ω m² along a, 526 along b and 1100 along c, with a harmonic mean of 563. A product of over 999 isn't given as a value, since it is only rough, and the k-mesh's noise can make it far too low.", "In this method it has few carriers, whose number rests on a slight overlap of the bands, so these figures are only rough.", "The remaining notes are on the crystal's structure and ground state.", "Another structure of this formula, one built by analogy with a form of LaPS, in space group Pnma too but with its atoms arranged differently, lies 39 meV per atom below the crystal.", "The ground state's bands, in r²SCAN+rVV10, touch or overlap only slightly, and that functional can close a real gap."]}, "run_times": {"this_property": ["r²SCAN+rVV10 single point with band energies, 15 runs (12 atoms, 72 k-points): from 11 s (bands at 54 k-points) to 75 s (bands at 1,311 k-points) on 16 vCPUs (AMD EPYC), summing to 10 min.", "BoltzTraP2, band interpolation and Boltzmann transport, 5 runs (12 atoms, 4 bands): from 2 s (54 irreducible k-points) to 20 s (1,953 irreducible k-points) on 4 vCPUs (AMD EPYC), summing to 34 s.", "BoltzTraP2, band interpolation and Boltzmann transport (12 atoms, 4 bands, 5,244 irreducible k-points): 1.8 min on 32 vCPUs (AMD EPYC).", "Together these used 3.7 vCPU-hours."]}}